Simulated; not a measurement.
{"formula": "Y2Zn", "space_group": "I4/mmm", "property": "electric field gradients and quadrupole couplings", "method": {"name": "r²SCAN", "program": "dft", "known_error": "These runs use the DFT code's usual PAW data, as the ground state did."}, "notes": ["The gradients are for atoms at rest. Vzz is the tensor's principal value of largest size. A coupling is the size of eQVzz/h, for the isotope's tabulated quadrupole moment Q (Stone, IAEA, INDC(NDS)-0833, 2021).", "The gradients are those of the magnetic state, whose order, uneven filling of the orbitals or slight distortion can give a site a gradient or an asymmetry that the structure's symmetry forbids. Where it makes a site's atoms differ, the largest is given. An NQR line leaves out the hyperfine field of that order, which would split it.", "The remaining notes are on the crystal's structure and ground state.", "r²SCAN can give a metal moments that are too large, or that the real one lacks, and can choose the wrong order."], "caution": "Some of these results are doubtful; see the notes after them.", "structure": {"cell": {"a": 3.576, "c": 12.357}, "sites": [["Y", "4e", 0, 0, 0.3572], ["Zn", "2a", 0, 0, 0]], "relaxed_in": "r²SCAN", "starting_structure": "a calculated one, made by putting other elements into a structure from the Materials Project or the Crystallography Open Database and relaxing it with the learned potential PET-OMat"}, "values": {"sites": {"Y": {"Vzz_1e21_V_per_m2": -0.78, "asymmetry": 0.16}, "Zn": {"Vzz_1e21_V_per_m2": 0.6, "asymmetry": 0.62, "Vzz_axis": "at 49° to its shortest bond (to Y)", "isotope": "67Zn", "quadrupole_coupling_size_MHz": 1.78, "highest_NQR_line_MHz": 0.501}}}, "ground_state": {"method": "r²SCAN", "program": "dft", "energy_above_hull_meV_per_atom": 28, "magnetic_order": "antiferromagnetic"}, "notes_on_the_results": {"notes": ["At Y, a coarser mesh of k-points may change the gradient by up to a quarter, or by 0.04 × 10²¹ V/m² where it is small.", "The remaining notes are on the crystal's structure and ground state.", "The crystal lies 28 meV per atom above another structure of this formula, one from OQMD in space group Pnma."]}, "run_times": {"this_property": ["r²SCAN single point with electric field gradients (6 atoms, 2,700 k-points, spin-polarised): 3.0 min on 16 vCPUs (Intel Xeon).", "r²SCAN single point with electric field gradients on a coarser k-mesh as a check (6 atoms, 1,323 k-points, spin-polarised): 39 s on 16 vCPUs (Intel Xeon).", "Together these used 58 vCPU-minutes."]}}